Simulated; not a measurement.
{"title": "The residual resistivity of amorphous Ru30Al45N25", "composition, at.%": {"Ru": 30.0, "Al": 45.0, "N": 25.0}, "series": ["The residual resistivity of amorphous Ru–Al–N with Ru:Al about 2:3", "The residual resistivity of amorphous Ru–Al–N with about 25 at.% N"], "method": "The Kubo–Greenwood formula, summed by our own script on the levels and velocities of plane-wave PAW DFT in VASP 6.6.1, in r²SCAN, PBEsol and LDA, all on structures that PBEsol relaxed at 520 eV on 2×2×2 k-points. Each method has one self-consistent run on each cell, on 8 other inequivalent k-points, at 400 eV, with a Gaussian smearing of 0.1 eV and the PBE PAW datasets N, Al and Ru. The runs have no spin, and no moments were tried. A periodic cell conducts perfectly by itself, so each one's conductivity, as a mean over directions, was summed with an added scattering rate η of 0.1 to 0.5 eV (a Lorentzian's half width), and fitted to 1/(ρ + aη) + cη. The result is the cells' mean ρ, and the extrapolation is our own. The atoms are at rest, so it leaves out phonons, as well as grain boundaries, surfaces, spin–orbit coupling and localisation beyond the cell.", "structures found by": "Three glasses of 140 atoms in a cube were quenched on the learned potential PET-MAD-XS, which has no spin, with every mass set to 40 u. Each random packing was held at 4200 K for 4 ps, cooled to 1260 K at a fixed volume, in 20 ps, and then further at zero pressure. The learned potential PET-MAD relaxed its atoms, and PBEsol then relaxed those and its volume. That is a far faster quench than any real one, and a deposited film may be less dense, differently ordered, partly crystalline or of several phases.", "our tests": "We haven't tested the size of the glass's cell, or the speed of its quench.", "lab check": "This method missed its lab check on glasses. r²SCAN (or PBEsol, for one with moments) was off by a factor of 1.5 on average, where our limit for passing is 1.35, against the measured resistivities of 14 amorphous alloys of transition metals with Si, Al or N. It was too low for 12 of them, and sevenfold too low for the richest in Si. It also put two of Ti with Si in the wrong order, among three pairs that differ only in composition. All were of two elements, only one had N, and none had Cu, Ru, Rh, Ir, B, C, O or two transition metals.", "doubts": ["Some of these results are doubtful; see the notes after them."], "results": {"r²SCAN": {"the residual resistivity, in µΩ·cm": 463, "the same from each cell alone, µΩ·cm": [467, 500, 421], "the same from η of 0.2 to 0.6 eV, µΩ·cm": 453, "states at the Fermi level, per eV and atom": 0.38}, "PBEsol": {"the residual resistivity, in µΩ·cm": 421, "the same from each cell alone, µΩ·cm": [415, 456, 392], "the same from η of 0.2 to 0.6 eV, µΩ·cm": 414, "states at the Fermi level, per eV and atom": 0.42}, "LDA": {"the residual resistivity, in µΩ·cm": 418, "the same from each cell alone, µΩ·cm": [413, 453, 389], "the same from η of 0.2 to 0.6 eV, µΩ·cm": 411, "states at the Fermi level, per eV and atom": 0.42}}, "the methods' range, as % of their mean": 10, "each element's rough share of the states at the Fermi level within the atoms' spheres, in r²SCAN, %": {"Ru": 92, "Al": 3, "N": 4}, "the relaxed cells, in PBEsol": {"density, g/cm³": 5.85, "shortest and typical distance from an atom of the first element to the nearest of the second, Å": {"N–N": [2.59, 2.77], "N–Ru": [1.86, 3.3], "N–Al": [1.79, 1.86], "Ru–Ru": [2.25, 2.52], "Ru–Al": [2.38, 2.5], "Al–Al": [2.45, 2.67]}}, "the first cell": {"vectors, Å": [[12.189, 0.0, 0.0], [0.0, 12.189, 0.0], [0.0, 0.0, 12.189]], "atoms, Å": [["N", 5.15, 10.82, 7.47], ["N", 0.25, 9.87, 9.54], ["N", 2.34, 8.55, 11.18], ["N", 4.86, 0.92, 9.87], ["N", 2.54, 5.58, 7.4], ["N", 0.47, 6.61, 9.31], ["N", 2.53, 0.35, 0.14], ["N", 7.54, 4.91, 8.58], ["N", 6.74, 10.15, 9.73], ["N", 9.52, 0.53, 2.31], ["N", 4.36, 3.69, 8.41], ["N", 7.81, 7.58, 10.04], ["N", 4.71, 8.14, 5.76], ["N", 7.13, 10.37, 0.26], ["N", 10.04, 11.8, 7.86], ["N", 8.08, 0.71, 9.88], ["N", 5.66, 5.09, 6.35], ["N", 5.59, 5.31, 11.01], ["N", 3.68, 10.65, 10.25], ["N", 1.26, 3.51, 9.27], ["N", 5.29, 0.36, 4.98], ["N", 3.27, 1.06, 7.13], ["N", 3.04, 5.97, 10.15], ["N", 2.26, 6.18, 0.54], ["N", 3.05, 10.37, 5.73], ["N", 8.25, 4.71, 11.6], ["N", 6.36, 2.07, 7.43], ["N", 3.05, 4.27, 5.03], ["N", 6.44, 2.73, 4.44], ["N", 2.93, 8.52, 8.39], ["N", 9.74, 10.59, 10.99], ["N", 11.62, 1.57, 3.91], ["N", 5.17, 8.09, 11.11], ["N", 1.58, 0.52, 9.56], ["N", 5.57, 7.3, 8.42], ["Al", 1.72, 7.18, 7.79], ["Al", 1.7, 9.15, 0.59], ["Al", 3.15, 0.21, 10.56], ["Al", 4.0, 9.4, 11.69], ["Al", 10.82, 11.75, 12.06], ["Al", 12.02, 4.69, 9.39], ["Al", 6.85, 10.64, 6.63], ["Al", 1.24, 9.88, 5.76], ["Al", 2.15, 9.62, 9.69], ["Al", 5.42, 11.14, 3.76], ["Al", 7.61, 0.21, 2.45], ["Al", 1.51, 5.19, 5.88], ["Al", 8.71, 6.66, 11.38], ["Al", 9.71, 1.42, 4.06], ["Al", 3.69, 8.93, 4.45], ["Al", 6.86, 8.95, 11.22], ["Al", 5.59, 7.79, 2.66], ["Al", 9.81, 1.6, 10.25], ["Al", 11.74, 9.2, 7.83], ["Al", 6.57, 1.15, 10.92], ["Al", 11.6, 4.92, 0.86], ["Al", 3.92, 4.64, 6.66], ["Al", 1.72, 6.8, 3.73], ["Al", 0.02, 11.69, 9.22], ["Al", 4.11, 3.04, 1.11], ["Al", 3.71, 4.89, 3.38], ["Al", 0.74, 0.59, 5.04], ["Al", 7.44, 3.15, 2.87], ["Al", 10.27, 9.81, 5.26], ["Al", 5.21, 11.14, 9.31], ["Al", 5.87, 6.95, 6.58], ["Al", 6.8, 1.38, 5.7], ["Al", 11.48, 8.2, 3.42], ["Al", 6.53, 6.21, 9.58], ["Al", 8.03, 1.56, 8.17], ["Al", 6.16, 3.92, 7.74], ["Al", 4.08, 11.88, 6.24], ["Al", 9.81, 10.87, 2.68], ["Al", 9.63, 2.84, 6.37], ["Al", 8.64, 5.8, 7.18], ["Al", 8.38, 5.07, 1.33], ["Al", 5.7, 11.54, 0.79], ["Al", 11.61, 0.62, 2.21], ["Al", 1.6, 6.86, 10.95], ["Al", 0.78, 2.06, 10.37], ["Al", 10.04, 4.12, 11.15], ["Al", 4.02, 9.29, 7.06], ["Al", 8.9, 1.92, 0.96], ["Al", 0.07, 3.1, 4.86], ["Al", 2.36, 1.99, 3.27], ["Al", 6.44, 4.14, 0.12], ["Al", 4.62, 1.82, 8.19], ["Al", 6.38, 4.56, 4.74], ["Al", 5.69, 6.8, 0.19], ["Al", 4.08, 7.48, 9.59], ["Al", 7.64, 3.73, 10.08], ["Al", 6.96, 8.63, 8.57], ["Al", 8.41, 11.05, 9.75], ["Al", 2.76, 4.57, 8.96], ["Al", 1.5, 0.83, 7.65], ["Al", 11.08, 9.21, 10.76], ["Al", 5.1, 1.68, 3.61], ["Al", 3.72, 5.15, 11.66], ["Ru", 1.74, 2.04, 0.7], ["Ru", 2.45, 2.41, 5.71], ["Ru", 11.61, 9.74, 1.29], ["Ru", 10.01, 3.68, 2.5], ["Ru", 9.22, 4.58, 4.58], ["Ru", 9.44, 7.93, 8.79], ["Ru", 9.06, 0.33, 6.26], ["Ru", 12.1, 10.8, 3.79], ["Ru", 2.04, 4.55, 1.57], ["Ru", 0.21, 3.01, 2.36], ["Ru", 1.54, 11.51, 1.5], ["Ru", 11.64, 11.42, 6.66], ["Ru", 5.93, 5.3, 2.26], ["Ru", 3.32, 7.08, 1.91], ["Ru", 10.02, 6.91, 5.24], ["Ru", 10.4, 7.68, 0.78], ["Ru", 5.18, 3.13, 10.53], ["Ru", 4.02, 9.92, 2.02], ["Ru", 0.29, 7.5, 5.72], ["Ru", 7.83, 7.47, 1.43], ["Ru", 9.24, 10.06, 7.56], ["Ru", 11.95, 5.32, 3.73], ["Ru", 11.21, 6.51, 10.93], ["Ru", 6.43, 8.92, 4.66], ["Ru", 9.04, 9.73, 0.63], ["Ru", 0.63, 6.99, 1.36], ["Ru", 11.16, 6.69, 8.02], ["Ru", 9.9, 6.35, 2.74], ["Ru", 8.77, 8.73, 3.5], ["Ru", 6.29, 1.8, 1.06], ["Ru", 6.96, 9.89, 2.22], ["Ru", 7.68, 6.55, 3.94], ["Ru", 8.0, 11.06, 4.5], ["Ru", 10.9, 1.36, 8.05], ["Ru", 3.72, 0.56, 1.76], ["Ru", 9.66, 3.89, 8.62], ["Ru", 2.64, 11.43, 3.77], ["Ru", 11.18, 4.94, 6.3], ["Ru", 8.19, 8.16, 6.27], ["Ru", 0.18, 3.11, 7.45], ["Ru", 11.22, 2.12, 0.07], ["Ru", 1.64, 9.16, 3.06]]}, "notes_on_the_results": {"doubts": ["Above about 300 µΩ·cm, localisation and the functionals' too small gaps matter, so the true value may be far higher.", "Its elements have begun to part, on the scale of the whole cell, so the value may depend on the cell's size.", "A relaxation stopped early, with forces of up to 0.09 eV/Å and pressures of up to 0.0 GPa."]}, "run_times": ["melting and quenching, on the learned potential PET-MAD-XS, 3 runs (140 atoms): 1,720 to 1,756 s each on 4 vCPUs (AMD EPYC).", "relaxations with the learned potential PET-MAD, and not DFT, 3 runs (140 atoms): 21 to 52 s each on 4 vCPUs (AMD EPYC).", "PBEsol relaxation, in VASP, 8 runs (140 atoms): 229 to 2,239 s each on 32 vCPUs (AMD EPYC, Intel Xeon).", "r²SCAN single point with optical matrix elements, in VASP, 3 runs (140 atoms): 767 to 1,127 s each on 32 vCPUs (AMD EPYC).", "PBEsol single point with optical matrix elements, in VASP, 3 runs (140 atoms): 417 to 542 s each on 32 vCPUs (AMD EPYC, Intel Xeon).", "LDA single point with optical matrix elements, in VASP, 3 runs (140 atoms): 480 to 958 s each on 32 vCPUs (AMD EPYC, Intel Xeon)."]}